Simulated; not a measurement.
{"formula": "Sc11Ge10", "space_group": "I4/mmm", "property": "relaxed structure and formation energy", "method": {"name": "r²SCAN", "program": "dft", "known_error": "On alloys and other crystals with few anions or none in our tests, it missed measured formation enthalpies by 0.05 eV per atom and volumes by 1.5% on average. Its competing phases and elements may have used one too. Put on one zero, their energies agreed within 0.13 meV per atom in nine of ten, but about one magnetic run in fifty ended in another state."}, "notes": ["A learned potential took the relaxation's first steps, and DFT finished it. No distortion of lower symmetry was looked for, except any that an order of spins or orbitals brings, so the crystal may be unstable against one.", "The hull is built from a list of measured and predicted phases of these elements, in the same method. Most of those were relaxed by a learned potential and then loosely by DFT, which in a few left the potential's cell as it was.", "In our tests the cohesive energies of 22 transition metals missed by 0.4 eV per atom on average, and a compound carries its elements' errors in proportion.", "The states at the Fermi level are averaged over about 0.1 eV.", "A label such as Sc1 counts that element's sites, in the structure's order.", "The formation energy is relative to hcp Sc (ferromagnetic in r²SCAN, unlike the real metal; the moments lower it by about 40 meV per atom) and diamond Ge.", "Our list of phases has no other structure of this formula, so none was compared."], "structure": {"cell": {"a": 10.276, "c": 15.308}, "sites": [["Sc", "4e", 0, 0, 0.3372], ["Sc", "8h", 0.1762, 0.1762, 0], ["Sc", "16n", 0, 0.2521, 0.1895], ["Sc", "16n", 0, 0.3282, 0.3984], ["Ge", "4d", 0, 0.5, 0.25], ["Ge", "4e", 0, 0, 0.1158], ["Ge", "8h", 0.3754, 0.3754, 0], ["Ge", "8i", 0.3564, 0, 0], ["Ge", "16m", 0.2069, 0.2069, 0.3213]], "relaxed_in": "r²SCAN", "before_relaxation": {"source": "a calculated one from the Materials Project", "space_group": "I4/mmm", "cell": {"a": 10.29, "c": 15.329}, "sites": [["Sc", "4e", 0, 0, 0.3377], ["Sc", "8h", 0.1762, 0.1762, 0], ["Sc", "16n", 0, 0.252, 0.1895], ["Sc", "16n", 0, 0.328, 0.3983], ["Ge", "4d", 0, 0.5, 0.25], ["Ge", "4e", 0, 0, 0.1155], ["Ge", "8h", 0.3754, 0.3754, 0], ["Ge", "8i", 0.3564, 0, 0], ["Ge", "16m", 0.2069, 0.2069, 0.3213]]}}, "values": {"formation_energy_eV_per_atom": -0.891, "energy_above_hull_meV_per_atom": 17, "cohesive_energy_eV_per_atom": 4.85, "band_gap_eV": 0.0, "states_at_fermi_level_per_eV_per_atom": 0.51, "unenhanced_sommerfeld_coefficient_mJ_per_K2_per_mol_of_atoms": 1.19, "density_g_per_cm3": 5.02, "volume_Å3_per_atom": 19.25, "magnetic_order": "none", "dimensions_of_bonding": 3, "is_polar": false, "nearest_neighbours_Å": {"Ge–Ge": 2.52, "Sc–Ge": 2.59}, "neighbours": {"Sc1": "9 Ge (4 at 3.02, 4 at 3.08 and 1 at 3.39 Å) and 8 Sc (4 at 3.44 and 4 at 3.50 Å)", "Sc2": "7 Ge at 2.59 to 3.22 Å and 10 Sc (4 at 3.51, 2 at 3.62 and 4 at 3.67 Å)", "Sc3": "7 Ge at 2.71 to 3.09 Å and 8 Sc at 3.29 to 3.66 Å", "Sc4": "7 Ge at 2.73 to 2.90 Å and 6 Sc at 3.11 to 3.53 Å", "Ge1": "8 Sc (4 at 2.71 and 4 at 2.88 Å) [triangular dodecahedron]", "Ge2": "9 Sc (4 at 2.83, 4 at 3.11 and 1 at 3.39 Å)", "Ge3": "4 Ge (2 at 2.56 and 2 at 2.98 Å, the nearest two 90° apart) and 7 Sc (1 at 2.89, 4 at 2.90 and 2 at 3.08 Å)", "Ge4": "8 Sc (2 at 2.59, 4 at 2.78 and 2 at 3.09 Å) and 1 Ge at 2.95 Å", "Ge5": "2 Ge at 2.52 and 2.98 Å and 8 Sc at 2.73 to 3.22 Å"}, "lowest_mixture_of_other_formulas": [{"formula": "ScGe", "space_group": "Cmcm", "share_of_atoms": 0.571, "formation_energy_eV_per_atom": -0.895, "structure_is_from": "the Materials Project"}, {"formula": "Sc5Ge4", "space_group": "Pnma", "share_of_atoms": 0.429, "formation_energy_eV_per_atom": -0.927, "structure_is_from": "the Materials Project"}], "energy_above_that_mixture_meV_per_atom": 17}, "notes_on_the_results": {"notes": ["The relaxed crystal is itself among the listed phases, one from the Materials Project, and the Materials Project or the COD lists a sample in its space group.", "No lower state came from starting with parallel or opposed spins."]}, "run_times": {"relaxation_and_ground_state": ["The learned potential PET-MAD, first guess at the structure, which DFT may not use (42 atoms): 14 s on 4 vCPUs (Intel Xeon).", "r²SCAN single point, 9 runs (42 atoms): from 43 s (75 k-points, light settings) to 4.4 min (75 k-points, spin-polarised, light settings) on 4 vCPUs, summing to 19 min.", "r²SCAN single point (42 atoms, 75 k-points, spin-polarised, light settings): 3 s on one H100 GPU.", "r²SCAN single point, 2 runs (spin-polarised, light settings): 87 s (42 atoms, 75 k-points) and 2.3 min (84 atoms, 32 k-points) on 16 vCPUs.", "r²SCAN relaxation (42 atoms, 75 k-points, 6 steps): 26 s on 16 vCPUs (AMD EPYC).", "r²SCAN single point with band energies (42 atoms, 75 k-points, bands at 59 k-points): 3.2 min on 4 vCPUs (Intel Xeon 6975P-C).", "Together these used 2.6 vCPU-hours and 3 s of an H100."]}}